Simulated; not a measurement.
{"formula": "TiPd8Sn2", "space_group": "C2/m", "property": "electric field gradients and quadrupole couplings", "method": {"name": "r²SCAN", "program": "our DFT code", "known_error": "In our tests on 74 crystals, 83 quadrupole couplings of various elements lay typically 10% from the measured ones, and within 25% four times in five, though small ones can be far off."}, "notes": ["The gradients are for atoms at rest. Vzz is the tensor's principal value of largest size. A coupling is the size of eQVzz/h, for the isotope's tabulated quadrupole moment Q (Stone, IAEA, INDC(NDS)-0833, 2021). A site's number counts its element's sites in the structure's order.", "Spin–orbit coupling is left out, which can move the gradients at and beside Sn. In our tests it moved some heavy elements' by next to nothing, and Bi's in Bi₂Se₃ by over half."], "caution": "Some of these results are doubtful; see the notes after them.", "values": {"sites": {"Ti": {"Vzz_1e21_V_per_m2": -1.83, "asymmetry": 0.35, "Vzz_axis": "at 39° to its shortest bond (to Pd)", "isotope": "49Ti", "quadrupole_coupling_size_MHz": 10.9, "highest_NQR_line_MHz": 2.31}, "Pd1": {"Vzz_1e21_V_per_m2": 5.06, "asymmetry": 0.32, "isotope": "105Pd", "quadrupole_coupling_size_MHz": 80.7, "highest_NQR_line_MHz": 23.7}, "Pd2": {"Vzz_1e21_V_per_m2": 3.53, "asymmetry": 0.67, "isotope": "105Pd", "quadrupole_coupling_size_MHz": 56.3, "highest_NQR_line_MHz": 15.7}, "Pd3": {"Vzz_1e21_V_per_m2": -7.62, "asymmetry": 0.7, "isotope": "105Pd", "quadrupole_coupling_size_MHz": 122, "highest_NQR_line_MHz": 33.8}, "Pd4": {"Vzz_1e21_V_per_m2": -4.7, "asymmetry": 0.56, "isotope": "105Pd", "quadrupole_coupling_size_MHz": 75.0, "highest_NQR_line_MHz": 21.3}, "Sn": {"Vzz_1e21_V_per_m2": 9.59, "asymmetry": 0.81}}}, "structure": {"cell": {"a": 14.23, "b": 4.098, "c": 6.433, "beta": 110.59}, "sites": [["Ti", "2a", 0, 0, 0], ["Pd", "4i", 0.0952, 0, 0.443], ["Pd", "4i", 0.1719, 0, 0.9196], ["Pd", "4i", 0.3532, 0, 0.7996], ["Pd", "4i", 0.4657, 0, 0.2585], ["Sn", "4i", 0.2924, 0, 0.3382]], "relaxed_in": "r²SCAN", "starting_structure": "a calculated one from the Alexandria database"}, "ground_state": {"method": "r²SCAN", "program": "our DFT code", "energy_above_hull_meV_per_atom": 70, "magnetic_order": "none"}, "notes_on_the_results": {"notes": ["The gradient at Pd1, Pd2, Pd3 and Pd4 is what is left of large parts that cancel. In our repeats of gradients over 0.3 × 10²¹ V/m² that passed our other checks, our DFT code's and VASP's sizes differed by over a quarter at 3 of 36 sites of Pd and 12 of 55 of Pt.", "At Pd1, Pd2, Pd3, Pd4 and Sn, a coarser mesh of k-points may change the gradient by up to a quarter, or by 0.04 × 10²¹ V/m² where it is small.", "Where the asymmetry is near 1, Vzz's sign and axis say little."]}, "run_times": {"this_property": ["Our DFT code, r²SCAN single point with electric field gradients, 2 runs (11 atoms): 35 s (512 k-points) and 59 s (1,152 k-points) on 16 vCPUs (Intel Xeon)."]}}